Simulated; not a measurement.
{"formula": "SrHfCu4Al2", "space_group": "P-6m2", "property": "optical response and colour of a metal", "method": {"name": "r²SCAN", "program": "dft", "known_error": "In our tests on 21 metals, its reflectance near 633 nm missed the measured one by 4 percentage points in the median, but by 19 to 28 in copper, TiN and AuAl₂, and in an earlier test by 38 in VN."}, "notes": ["The spectrum is that of independent particles, without local fields or spin–orbit coupling. The free electrons' damping isn't calculated, but taken as 0.1 eV. The transitions between bands are smeared by 0.1 eV, and their lifetimes, which would smooth peaks and dips, are left out.", "A reflectance is a flat surface's at normal incidence, and the colour is that of its mirror reflection in daylight. They and ε are means over polarisations. The film is free-standing and has that mean ε, and the sunlight is AM1.5G. The sphere is far smaller than the wavelength, and a value for a range is a mean over photon energy. The dip is the lowest clear local minimum from 390 to 750 nm, and its place is only rough.", "r²SCAN puts the filled d bands of Cu too high, so any transitions from them begin too low, in a true metal by some tenths of an eV. These are the figures of the magnetic order that is given, and can change much with that order. The plasma energy and colour can be far off if the moments are false.", "The lowest plasmon is taken as the first energy at which ε₁ rises through zero with an ε₂ under 2, or under 5 if that zero is sharp. The strongest peak of energy loss can lie far higher. Over 8 eV ε₁ often grazes zero, so the plasmon can be many eV wide, and another zero could have counted. Its energy hasn't been tested against measurement."], "caution": "The crystal's structure or ground state is in some doubt; see the notes after the results.", "structure": {"cell": {"a": 4.258, "c": 9.015}, "sites": [["Sr", "1a", 0, 0, 0], ["Hf", "1d", "1/3", "2/3", 0.5], ["Cu", "2g", 0, 0, 0.352], ["Cu", "2h", "1/3", "2/3", 0.2171], ["Al", "2i", "2/3", "1/3", 0.3066]], "relaxed_in": "r²SCAN", "starting_structure": "a calculated one from the Open Quantum Materials Database"}, "values": {"unscreened_plasma_energy_of_free_electrons_eV": 3.85, "least_unscreened_plasma_energy_over_polarisations_eV": 1.96, "polarisation_of_plasmon_and_onset": "across c", "lowest_plasmon_eV": 13.5, "interband_onset_eV": null, "reflectance_percent": {"450 nm": 48, "550 nm": 54, "633 nm": 49, "650 nm": 50}, "permittivity_at_633_nm": {"ε1": 0.08, "ε2": 15}, "dip_in_reflectance": {"wavelength_nm": 620, "reflectance_percent": 49}, "interband_ε2": {"0.5 eV": 23, "0.75 eV": 34, "1 eV": 39, "1.25 eV": 27, "1.5 eV": 19, "2 eV": 15, "3 eV": 8.8, "5 eV": 8.0}, "colour_CIELAB": {"L*": 77, "a*": -4, "b*": 4, "C*": 6}, "sunlight_absorbed_by_an_opaque_piece_percent": 44, "daylight_through_a_10_nm_film_percent": 28, "width_of_hyperbolic_range_eV": 0.14, "absorption_of_a_small_sphere_in_water_um2_per_um3": {"400 to 700 nm": 20, "700 to 1350 nm": 7.0}, "mean_interband_ε2_from_800_to_2500_nm": 29}, "ground_state": {"method": "r²SCAN", "program": "dft", "energy_above_hull_meV_per_atom": 79, "magnetic_order": "ferromagnetic", "kind_of_order_is_decided_in_this_method": false}, "notes_on_the_results": {"notes": ["The free electrons' plasma energy is 3.85 eV (4.5 across c and 2.0 along c). The plasmon is given for light polarised across c, where the crystal conducts best. That polarisation's ε₁ first rises through zero at 1.58 eV, but with an ε₂ of 12 that is too damped to count as a plasmon. The lowest zero that is sharp, or has little loss, is the plasmon at 13.50 eV.", "Up to 8 eV, the mean ε₂ of the transitions between bands has a local peak of 38 at 1.0 eV. For light polarised across c, the ε₂ of the transitions between bands is already over 1 at 0.3 eV, the lowest energy that is looked at, so no onset is given. A clear window, in which it stays under 1 just above the plasmon, is looked for only where the plasmon lies under 5 eV.", "At 633 nm, by axis, ε is 1.5 + 14i across c and −2.7 + 18i along c. Depending on the polarisation, it reflects 46% across c and 55% along c, a contrast of 9 points.", "The absorption of a small sphere of it in water has no strong, clear peak between 0.5 and 5 eV, but rises to 65 μm² per μm³ by 5 eV. The sphere's plasmon needs ε₁ near −3.5 and a small ε₂.", "From 0.43 eV to 0.57 eV the crystal is hyperbolic: ε₁ is negative for one polarisation and positive for another, and in both larger in size than ε₂. The loss matters least at 0.47 eV, where ε is −71 + 49i across c and 26 + 17i along c. Its lower end is set by the positive ε₁, and just beyond it ε is 19 + 21i along c. Its upper end is set by the negative ε₁, and just beyond it ε is −38 + 38i across c.", "The remaining notes are on the crystal's structure and ground state.", "The magnetic order is undecided, since no order with opposed spins was tried. DFT often gives a metal weak moments that the real one lacks, so this one's may not be real."]}, "run_times": {"this_property": ["r²SCAN single point with independent-particle optics (8 atoms, 864 k-points, 113 bands, k·p interpolation between the k-points, spin-polarised): 3.4 min on 4 vCPUs (AMD EPYC)."]}}